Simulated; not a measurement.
{"formula": "Tl2PbIn2Cl6", "space_group": "C2/m", "property": "relaxed structure and formation energy", "method": {"name": "r²SCAN+rVV10", "program": "dft"}, "notes": ["A learned potential took the relaxation's first steps, and DFT finished it. No distortion of lower symmetry was looked for, except any that an order of spins or orbitals brings, so the crystal may be unstable against one.", "The values with spin–orbit coupling rest on a further run, with no atom moved. All the others leave it out. In our tests on four compounds of Pb, formation energies lay 0.12 eV per atom below measured enthalpies on average without the coupling, and 0.03 below with it.", "The hull is built from a list of measured and predicted phases of these elements, in the same method. Most of those were relaxed by a learned potential and then loosely by DFT, which in a few left the potential's cell as it was.", "Without spin–orbit coupling, which lowers free atoms of Tl, Pb, Bi and Po, the cohesive energy is too high.", "A label such as Cl1 counts that element's sites, in the structure's order.", "The formation energy is relative to hcp Tl, fcc Pb, fcc In and Cl₂ molecules.", "Our list of phases has no other structure of this formula, so none was compared.", "Without spin–orbit coupling, the gap in r²SCAN+rVV10 of a halide of Tl or Pb is typically about 10% too narrow.", "With spin–orbit coupling a gap in r²SCAN+rVV10 is usually too narrow, so it needn't be nearer the real one than the gap without."], "values": {"formation_energy_eV_per_atom": -1.143, "energy_above_hull_meV_per_atom": 81, "cohesive_energy_eV_per_atom": 3.05, "band_gap_eV": 2.17, "gap_is_direct": true, "least_direct_gap_eV": 2.17, "density_g_per_cm3": 4.84, "volume_Å3_per_atom": 33.03, "magnetic_order": "none", "formation_energy_with_spin_orbit_eV_per_atom": -1.08, "band_gap_with_spin_orbit_eV": 1.89, "least_direct_gap_with_spin_orbit_eV": 2.02, "dimensions_of_bonding": 3, "is_polar": false, "nearest_neighbours_Å": {"Pb–Cl": 2.89, "In–Cl": 3.0, "Tl–Cl": 3.07}, "neighbours": {"Tl": "6 Cl (2 at 3.07, 2 at 3.18 and 2 at 3.28 Å) [TlCl₆ octahedron, angles 79 to 122°]", "Pb": "6 Cl (4 at 2.89 and 2 at 2.91 Å) [PbCl₆ octahedron]", "In": "6 Cl (2 at 3.00, 2 at 3.13 and 2 at 3.37 Å) and 1 In at 3.38 Å", "Cl1": "1 Pb at 2.91 Å, 2 Tl at 3.07 Å and 2 In at 3.37 Å", "Cl2": "1 Pb at 2.89 Å, 2 In at 3.00 and 3.13 Å and 2 Tl at 3.18 and 3.28 Å"}, "lowest_mixture_of_other_formulas": [{"formula": "Tl3InCl6", "space_group": "P4_2/m", "share_of_atoms": 0.455, "formation_energy_eV_per_atom": -1.358, "structure_is_by_analogy": true}, {"formula": "TlPb2Cl5", "space_group": "P2_1/c", "share_of_atoms": 0.364, "formation_energy_eV_per_atom": -1.416, "structure_is_from": "the Materials Project"}, {"formula": "In", "share_of_atoms": 0.101}, {"formula": "In7Cl9", "space_group": "Pa-3", "share_of_atoms": 0.081, "formation_energy_eV_per_atom": -1.137, "structure_is_from": "the Materials Project"}], "energy_above_that_mixture_meV_per_atom": 81}, "structure": {"cell": {"a": 8.103, "b": 12.028, "c": 7.674, "beta": 103.71}, "sites": [["Tl", "4g", 0, 0.195, 0], ["Pb", "2c", 0, 0, 0.5], ["In", "4h", 0, 0.3593, 0.5], ["Cl", "4i", 0.1858, 0, 0.2193], ["Cl", "8j", 0.2093, 0.1735, 0.7001]], "relaxed_in": "r²SCAN+rVV10", "before_relaxation": {"source": "a calculated one from the Alexandria database", "space_group": "C2/m", "cell": {"a": 8.251, "b": 12.581, "c": 7.873, "beta": 105.78}, "sites": [["Tl", "4g", 0, 0.1846, 0], ["Pb", "2c", 0, 0, 0.5], ["In", "4h", 0, 0.3529, 0.5], ["Cl", "4i", 0.1879, 0, 0.2348], ["Cl", "8j", 0.2095, 0.1702, 0.7037]]}}, "notes_on_the_results": {"notes": ["Through its 6 Cl, Tl shares edges with 3 Tl, 2 Pb and 4 In, and corners with 2 Pb and 4 In. Through its 6 Cl, Pb shares edges with 4 Tl and 6 In, and corners with 4 Tl. Through its 6 Cl, In shares edges with 4 Tl, 3 Pb and 3 In, and corners with 4 Tl.", "No moments survive from a start with parallel spins.", "The band gap is direct, at Γ. The valence bands are as high at a point near k = (0.1, 0, 0.24), to within 0.01 eV. Here k is in the reciprocal axes of the conventional cell."], "on_the_method": {"known_error": "On compounds with a large volume per atom in our tests, it missed measured formation enthalpies by 0.06 eV per atom and volumes by 1.7% on average. Its competing phases and elements may have used any of our builds. Put on one zero, their energies agreed within 0.13 meV per atom in nine of ten, but about one magnetic run in fifty ended in another state."}}, "run_times": {"relaxation_and_ground_state": ["The learned potential PET-MAD, first guess at the structure, which DFT may not use (11 atoms): 10 s on 4 vCPUs (AMD EPYC).", "r²SCAN+rVV10 single point, 2 runs (11 atoms): 5 s (16 k-points) and 12 s (3×3×3 k-mesh, spin-polarised) on 4 vCPUs (Intel Xeon).", "r²SCAN+rVV10 relaxation, 2 runs (11 atoms): 12 s (5×5×5 k-mesh, 2 steps) and 16 s (3×3×3 k-mesh, 8 steps) on 16 vCPUs (Intel Xeon).", "r²SCAN+rVV10 single point with band energies (11 atoms, 24 k-points, bands at 76 k-points): 13 s on 16 vCPUs (Intel Xeon).", "r²SCAN+rVV10 single point with band energies (11 atoms, 24 k-points, bands at 15 k-points): 19 s on 4 vCPUs (Intel Xeon).", "r²SCAN+rVV10+SOC single point with band energies, 2 runs (11 atoms, 16 k-points): 12 s (bands at 10 k-points) and 16 s (with a search for the band edges over many further k-points) on 16 vCPUs (Intel Xeon).", "Together these used 21 vCPU-minutes."]}}